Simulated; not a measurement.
{"formula": "Sr2Pd3As3", "space_group": "Immm", "property": "orbital make-up of the electronic states", "method": {"name": "r²SCAN, with Löwdin's projections of the states", "program": "our DFT code", "known_error": "In our tests on 61 crystals, our DFT code and VASP agreed within 0.05 eV on a centre and 1 point on a share nine times in ten, but another choice of orbitals often changes a share by 10 to 60% of itself, and typically moves a centre by 0.1 eV, or by 0.3 for an early metal's d and 0.7 for a metal's p."}, "notes": ["Our DFT code projects the states on free atoms' orbitals, made orthogonal by Löwdin's method, and our own script averages over energy, so counts and shares are approximate.", "A shell's centre is the mean energy of the middle 80% of its filled states, over all its element's atoms, and its marks are the means around their 10% and 90% points. Its count includes its share of the bonds, so a formally empty shell has one too.", "Energies are from the Fermi level, and states are counted down to −12 eV, or −17 for As 4s and As 4p. A shell may have gaps between its marks, so its centre is a mean and needn't be a level. Weight in a distant band can pull a mark far out, and the centre too.", "Densities of states are of both spins, and are converged to about 5%, except beside narrow peaks and in dips. Those at the Fermi level are averaged over about 0.1 eV, so beside a steep edge they take in its tail.", "The rest of the states lies in shells that aren't named, such as most elements' outer s, or in no orbital, as between the atoms. Most metals' empty p shells aren't projected on, so their neighbours' counts and shares take in part of that weight.", "The empty d shell of Sr is projected on for the shares, and not for the counts.", "The d shell of Sr is wide enough to take in part of the neighbours' states, so its weight at the Fermi level can be too high."], "values": {"filled_shells": {"Pd 4d": {"electrons_per_atom": 9.4, "centre_eV": -3.05, "lower_mark_eV": -4.8, "upper_mark_eV": -1.4}, "As 4s": {"electrons_per_atom": 1.7, "centre_eV": -11.34, "lower_mark_eV": -12.6, "upper_mark_eV": -6.0}, "As 4p": {"electrons_per_atom": 3.9, "centre_eV": -3.4, "lower_mark_eV": -5.6, "upper_mark_eV": -0.7}}, "states_at_the_fermi_level_per_eV_per_atom": 0.3, "mean_states_per_eV_per_atom_in_ranges_from_the_fermi_level": {"−1.5 to 0 eV": 0.58, "−0.3 to 0 eV": 0.38, "0 to 0.3 eV": 0.24, "0 to 1.5 eV": 0.29}, "shares_at_the_fermi_level_percent": {"As 4p": 43, "Pd 4d": 33, "Sr 4d": 15, "As 4s": 3, "the rest": 6}, "states_at_the_fermi_level_per_eV_per_atom_of_its_element": {"Sr 4d": 0.18, "Pd 4d": 0.27, "As 4s": 0.024, "As 4p": 0.35}}, "structure": {"cell": {"a": 4.366, "b": 4.323, "c": 35.828}, "sites": [["Sr", "4i", 0, 0, 0.1768], ["Sr", "4j", 0.5, 0, 0.0711], ["Pd", "2a", 0, 0, 0], ["Pd", "2c", 0.5, 0.5, 0], ["Pd", "4j", 0.5, 0, 0.251], ["Pd", "4j", 0.5, 0, 0.3905], ["As", "4i", 0, 0, 0.2872], ["As", "4i", 0, 0, 0.3585], ["As", "4j", 0.5, 0, 0.4598]], "relaxed_in": "r²SCAN", "starting_structure": "a calculated one, made by putting other elements into a structure from the Materials Project or the Crystallography Open Database and relaxing it with the learned potential PET-OMat"}, "ground_state": {"method": "r²SCAN", "program": "our DFT code", "energy_above_hull_meV_per_atom": 0, "magnetic_order": "none"}, "notes_on_the_results": {"notes": ["Within 1.5 eV of the Fermi level the density of states, per eV and atom and averaged over about 0.1 eV, is highest (0.76) at −1.10 eV. Within 1.5 eV of the Fermi level it is lowest (0.21) at +0.40 eV."]}, "run_times": {"this_property": ["Our DFT code, r²SCAN single point with density of states, 2 runs (16 atoms, 8×8×8 k-mesh, 15×15×15 k-mesh for the density of states): 1.7 to 2.3 min each on 16 vCPUs (AMD EPYC).", "Of these, the runs added for the analysis of the shells (methods run: r²SCAN) used 27 vCPU-minutes.", "Of these, the runs added for the analysis of the Fermi level (methods run: r²SCAN) used 37 vCPU-minutes.", "A calculation may also rest on runs that weren't added for it."]}}